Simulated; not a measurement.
{"formula": "Mg3Sn2", "space_group": "R-3c", "property": "relaxed structure and formation energy", "method": {"name": "r²SCAN", "program": "dft", "known_error": "On alloys and other crystals with few anions or none in our tests, it missed measured formation enthalpies by 0.05 eV per atom and volumes by 1.5% on average. Its competing phases and elements may have used any of our builds. Put on one zero, their energies agreed within 0.13 meV per atom in nine of ten, but about one magnetic run in fifty ended in another state."}, "notes": ["A learned potential took the relaxation's first steps, and DFT finished it. No distortion of lower symmetry was looked for, except any that an order of spins or orbitals brings, so the crystal may be unstable against one.", "The values with spin–orbit coupling rest on a further run, with no atom moved. All the others leave it out.", "The hull is built from a list of measured and predicted phases of these elements, in the same method. Most of those were relaxed by a learned potential and then loosely by DFT, which in a few left the potential's cell as it was.", "The states at the Fermi level are averaged over about 0.1 eV.", "The formation energy is relative to hcp Mg and grey Sn.", "r²SCAN puts grey tin, the reference for Sn, about 0.1 eV per atom too far below white tin, the metal (against the real difference in Mehl et al., arXiv:2010.07168). So a metal's formation energy can be about 0.1 eV too high for each Sn atom, as our fit to measured intermetallics also finds, with a wide scatter. That changes its energy above the hull only where elemental Sn is a competing phase."], "values": {"formation_energy_eV_per_atom": -0.149, "energy_above_hull_meV_per_atom": 86, "cohesive_energy_eV_per_atom": 2.48, "band_gap_eV": 0.0, "states_at_fermi_level_per_eV_per_atom": 0.16, "unenhanced_sommerfeld_coefficient_mJ_per_K2_per_mol_of_atoms": 0.37, "density_g_per_cm3": 4.11, "volume_Å3_per_atom": 25.1, "magnetic_order": "none", "formation_energy_with_spin_orbit_eV_per_atom": -0.15, "band_gap_with_spin_orbit_eV": 0.0, "states_at_fermi_level_with_spin_orbit_per_eV_per_atom": 0.15, "dimensions_of_bonding": 3, "is_polar": false, "nearest_neighbours_Å": {"Mg–Sn": 2.91}, "neighbours": {"Mg": "4 Sn (2 at 2.91 and 2 at 2.97 Å) and 6 Mg (2 at 3.28 and 4 at 3.67 Å)", "Sn": "6 Mg (3 at 2.91 and 3 at 2.97 Å) and 1 Sn at 2.96 Å"}, "lowest_mixture_of_other_formulas": [{"formula": "Mg2Sn", "space_group": "Fm-3m", "share_of_atoms": 0.9, "formation_energy_eV_per_atom": -0.26, "structure_is_from": "the Materials Project"}, {"formula": "Sn", "share_of_atoms": 0.1}], "energy_above_that_mixture_meV_per_atom": 86}, "structure": {"cell": {"a": 7.992, "c": 13.614}, "sites": [["Mg", "18e", 0.2828, 0, 0.25], ["Sn", "12c", 0, 0, 0.1088]], "relaxed_in": "r²SCAN", "before_relaxation": {"source": "a calculated one from the Alexandria database", "space_group": "R-3c", "cell": {"a": 8.056, "c": 13.663}, "sites": [["Mg", "18e", 0.2847, 0, 0.25], ["Sn", "12c", 0, 0, 0.1095]]}}, "notes_on_the_results": {"notes": ["Learned potentials relaxed some other structures of this formula and put them higher, and DFT didn't calculate them. The nearest is in space group P4_32_12, and is estimated to lie about 70 meV per atom higher.", "The relaxed crystal is itself among the listed phases, one from Alexandria.", "No moments survive from a start with parallel spins.", "Its electrons could fill whole bands, but these overlap the next by at least 0.75 eV."]}, "run_times": {"relaxation_and_ground_state": ["The learned potential PET-MAD, first guess at the structure, which DFT may not use (10 atoms): 10 s on 4 vCPUs (AMD EPYC).", "r²SCAN single point, 4 runs (10 atoms): from 8 s (175 k-points, light settings) to 16 s (400 k-points) on 4 vCPUs (AMD EPYC), summing to 49 s.", "r²SCAN relaxation (10 atoms, 175 k-points, 5 steps): 8 s on 16 vCPUs (AMD EPYC).", "r²SCAN single point with band energies (10 atoms, 175 k-points, bands at 116 k-points): 9 s on 16 vCPUs (AMD EPYC).", "r²SCAN single point with density of states (10 atoms, 80 k-points, 640-point k-mesh for the density of states): 14 s on 4 vCPUs (AMD EPYC).", "r²SCAN+SOC single point with density of states (10 atoms, 80 k-points, 640-point k-mesh for the density of states): 17 s on 16 vCPUs (AMD EPYC).", "Together these used 14 vCPU-minutes."]}}